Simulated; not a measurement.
{"formula": "Y3Co3Al", "space_group": "Cmcm", "property": "surface energy and work function", "of": {"face": "(0 0 1)", "terminations": ["YCo, with Y at 1.82 Å beneath it as cut", "Y, with Co at 0.25 Å beneath it as cut"]}, "method": {"name": "r²SCAN on a slab", "program": "dft", "known_error": "In our r²SCAN tests on four faces of Fe and Ni, work functions were 0.25 to 1.0 eV too low, and Fe's mean surface energy matched measurement; other magnets' are untested."}, "notes": ["The slab was started in the crystal's magnetic order, and no other was tried at the face.", "The surface stress is rough: in our test on one face of a metal, it went from 0.8 to 1.9 N/m with the mesh and the thickness.", "The moments are sizes, for each element's outermost atoms, however deep those lie. Each is within a sphere whose radius is about 0.4 of its atom's shortest bond, so a change in that bond at the face changes the value by that alone.", "The cut breaks 18.5 Y–Co (3.00 to 3.07 Å), 18.5 Y–Y (3.46 to 3.64 Å), 4.6 Co–Co (2.31 Å) and 4.6 Y–Al (3.17 Å) bonds per nm², for the two new faces together.", "The slab's two sides differ, so its energy and stress are their means, and any pair of numbers is in the order of the terminations.", "The slab is bare and stoichiometric. A learned potential (PET-OMat) chose its cut and starting positions, from which r²SCAN relaxed it, with its middle held. A reconstruction may have been missed, and no other thickness was tried.", "The remaining notes are on the crystal's structure and ground state.", "r²SCAN puts the magnetic metals Cr, Fe and Co too low in energy beside many of their compounds, so one that has been made can seem unstable, most of all where that element is among its competing phases.", "r²SCAN can give a metal moments that are too large, or that the real one lacks, and can choose the wrong order."], "structure": {"cell": {"a": 4.238, "b": 10.191, "c": 12.651}, "sites": [["Y", "4c", 0, -0.012, 0.25], ["Y", "8f", 0, 0.2765, 0.1062], ["Co", "4c", 0, 0.6689, 0.25], ["Co", "8f", 0, 0.4325, 0.5864], ["Al", "4a", 0, 0, 0]], "relaxed_in": "r²SCAN", "starting_structure": "a calculated one from the Alexandria database", "slab": {"atoms": 14, "thickness_A": 12.7, "surface_cell": {"a": 4.24, "b": 5.52, "gamma": 67.4}}}, "values": {"mean_surface_energy_J_per_m2": 1.32, "work_function_eV": [3.17, 3.07], "mean_tensile_surface_stress_averaged_over_directions_N_per_m": 0.8, "outer_atoms_move_out_from_slab_middle_A": [{"Y": -0.01, "Co": -0.28}, {"Y": 0.0}], "moment_within_spheres_of_topmost_atoms_μB": [{"Co": 1.5}, {"Co": 1.51}], "their_moment_within_spheres_in_the_crystal_μB": [{"Co": 1.4}, {"Co": 1.35}]}, "ground_state": {"method": "r²SCAN", "program": "dft", "energy_above_hull_meV_per_atom": 7, "magnetic_order": "ferromagnetic"}, "run_times": {"this_property": ["The learned potential PET-OMat, first guess at the structure, which DFT may not use (14 atoms): 8 s on 4 vCPUs (AMD EPYC).", "The learned potential PET-OMat, screening and relaxations of candidate slabs, 3 runs (at most 96 atoms): from 32 s (1 face) to 4.2 min (14 faces) on 16 vCPUs (AMD EPYC), summing to 5.5 min.", "r²SCAN relaxation in a fixed cell, 3 runs (spin-polarised, cell with vacuum): from 40 s (14 atoms, 81 k-points, 5 steps) to 9.2 min (84 atoms, 12 k-points, 6 steps) on 16 vCPUs, summing to 14 min.", "r²SCAN single point, 6 runs (spin-polarised): from 34 s (14 atoms, 845 k-points) to 9.0 min (14 atoms, 930 k-points) on 16 vCPUs, summing to 22 min.", "Together these used 11 vCPU-hours.", "These runs were for 3 cuts of its faces together."]}}